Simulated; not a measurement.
{"material": "monolayer WSSe (S side down) on HfN(100)", "family": "contacts to monolayer semiconductors", "design": {"channel": "S-down-WSSe", "contact": "HfN", "face": null}, "system": "monolayer WSSe (S side down) on HfN(100)", "channel": "WSSe (S side down)", "contact": "HfN", "contact_structure": "rock salt", "contact_face": "(100)", "method": "One unstrained sheet on a slab of the contact, relaxed in r²SCAN+rVV10 by our DFT code, with 0.1 eV of Gaussian smearing, from a structure that the learned potential PET-MAD had chosen and relaxed. The free sheet's HSE06 band edges, with spin–orbit shifts from r²SCAN in VASP, are placed by the electrostatic potential at the sheet's innermost atoms. The values are the cells' weighted mean.", "check_against_measurements": {"summary": "Against published spectra of 18 monolayers on clean conductors (such as those of Bruix et al.), hole barriers were 0.20 eV off (root mean square, and 0.64 at worst), and the change from one channel to another 0.13 eV off, while three monolayer transistors' electron barriers (Xing et al. and Liu et al.) were 0.16 to 0.63 eV under the calculated ones. The change from one contact to another is much less sure: in those spectra it was 0.23 eV off, no better than predicting no change (0.20), and in devices, mostly of thicker flakes that were calculated as one sheet, it was 0.34 eV off against 0.42, a gain that rests on one laboratory's series, with only 5 of 14 large calculated changes measured at half their size or more. One more measured contact gave no result, as its relaxation didn't settle. A later comparison, with one spectrum each of MoSSe, WSSe, PtTe₂, phosphorene, arsenene and PbI₂ (such as that of Sakano et al.), was worse: their hole barriers were 0.38 eV off (0.73 for phosphorene), and a change of channel 0.41 eV, against 0.73 for predicting none. Beyond those, only the dichalcogenides of Mo and W, PtSe₂, InSe and GaSe were compared. The other properties, the metallic compounds and most of the other contacts weren't.", "properties": {"electron barrier": {"bar": "missed, with an error of 0.23 eV in a change of contact in spectra, against 0.20 for predicting no change, though it met the bar in devices and, over all the spectra, for a change of channel", "least_change_taken_as_resolved": "0.45 eV"}, "hole barrier": {"bar": "missed, with an error of 0.23 eV in a change of contact in spectra, against 0.20 for predicting no change, though it met the bar in devices and, over all the spectra, for a change of channel", "least_change_taken_as_resolved": "0.45 eV"}}, "failed": {"a barrier's change between two contacts, against spectra": "an error in a change of 0.23 eV, against a bar of 0.40 and 0.20 for predicting no change, though it beat that against devices"}}, "limits": "This is an ideal, clean and static contact to an undoped sheet, unlike a metal that is evaporated straight onto one. The free sheet's edges are moved rigidly, which leaves out the contact's screening of the gap and the mixing of their states. Barriers read from transistors can be far lower. Only pure Fe, Co and Ni have spin, and no charge density wave is looked for, though a contact's free top layer can relax into one. The sheet can shift one thin slab's work function by up to about 0.3 eV.", "notes": ["its edges are moved with the potential at its middle, so once carriers enter a band that lies on one side, the barriers can be off by about 0.3 eV"], "caution": "Some of these results are doubtful; see the notes after them.", "definitions": "The electron barrier is the sheet's conduction edge less the Fermi level, and the hole barrier the Fermi level less its valence edge. The spacing is between the two facing planes of atoms. The work of separation parts the two without letting either relax.", "free_sheet": {"structure": "Janus 2H", "lattice_A": [3.233, 3.233], "ionisation_energy_eV": 5.964, "electron_affinity_eV": 4.034}, "values": {"electron_barrier_eV": 0.412, "hole_barrier_eV": 1.518, "work_function_of_slab_underside_eV": 2.245, "vacuum_level_change_on_adding_sheet_eV": 1.572, "rigid_work_of_separation_J_per_m2": 1.381, "spacing_between_outer_planes_A": 2.815}, "cells": [{"contact_thickness": "4 planes", "contact_strains": [0.0127, 0.0023], "area_A2": 72.42, "weight": 0.5, "values": {"electron_barrier_eV": 0.448, "hole_barrier_eV": 1.482, "work_function_of_slab_underside_eV": 2.22, "vacuum_level_change_on_adding_sheet_eV": 1.645, "rigid_work_of_separation_J_per_m2": 1.444, "spacing_between_outer_planes_A": 2.802}, "largest_force_eV_per_A": 0.027, "structure_from_learned_potential": {"cell_A": [[3.233, 0.0, 0.0], [0.0, 22.399, 0.0], [0.0, 0.0, 27.208]], "symbols": ["W", "S", "Se", "W", "S", "Se", "W", "S", "Se", "W", "S", "Se", "W", "S", "Se", "W", "S", "Se", "W", "S", "Se", "W", "S", "Se", "Hf", "Hf", "Hf", "Hf", "Hf", "Hf", "Hf", "N", "N", "N", "N", "N", "N", "N", "Hf", "Hf", "Hf", "Hf", "Hf", "Hf", "Hf", "N", "N", "N", "N", "N", "N", "N", "Hf", "Hf", "Hf", "Hf", "Hf", "Hf", "Hf", "N", "N", "N", "N", "N", "N", "N", "Hf", "Hf", "Hf", "Hf", "Hf", "Hf", "Hf", "N", "N", "N", "N", "N", "N", "N"], "positions_A": [[2.385, 8.687, 18.454], [2.427, 10.418, 16.794], [2.402, 10.65, 20.032], [4.018, 11.457, 18.259], [3.955, 13.218, 16.605], [3.99, 13.43, 19.832], [2.369, 14.267, 18.081], [2.446, 16.117, 16.516], [2.412, 16.201, 19.716], [4.033, 17.125, 18.014], [3.95, 19.051, 16.523], [3.987, 18.984, 19.728], [2.362, 19.982, 18.067], [2.434, 21.951, 16.634], [2.4, 21.76, 19.859], [4.022, 22.799, 18.22], [3.972, 24.765, 16.814], [3.997, 24.538, 20.055], [2.374, 25.573, 18.41], [2.412, 27.478, 16.968], [2.394, 27.358, 20.208], [4.012, 28.334, 18.526], [3.985, 30.13, 16.952], [4.004, 30.221, 20.202], [0.055, 19.191, 13.828], [-0.054, 16.003, 13.826], [0.056, 12.814, 13.831], [-0.036, 9.613, 13.818], [0.004, 6.398, 13.811], [0.036, 3.185, 13.82], [-0.052, -0.018, 13.826], [1.614, 20.788, 13.797], [1.619, 17.599, 13.789], [1.625, 14.41, 13.795], [1.615, 11.215, 13.806], [1.624, 8.008, 13.833], [1.616, 4.789, 13.837], [1.626, 1.583, 13.809], [1.616, 20.799, 11.554], [1.616, 17.599, 11.554], [1.616, 14.399, 11.554], [1.616, 11.199, 11.554], [1.616, 8.0, 11.554], [1.616, 4.8, 11.554], [1.616, 1.6, 11.554], [0.0, 0.0, 11.675], [0.0, 19.199, 11.675], [0.0, 15.999, 11.675], [0.0, 12.799, 11.675], [0.0, 9.6, 11.675], [0.0, 6.4, 11.675], [0.0, 3.2, 11.675], [0.0, 0.0, 9.362], [0.0, 19.199, 9.362], [0.0, 15.999, 9.362], [0.0, 12.799, 9.362], [0.0, 9.6, 9.362], [0.0, 6.4, 9.362], [0.0, 3.2, 9.362], [1.616, 1.6, 9.281], [1.616, 20.799, 9.281], [1.616, 17.599, 9.281], [1.616, 14.399, 9.281], [1.616, 11.199, 9.281], [1.616, 8.0, 9.281], [1.616, 4.8, 9.281], [1.616, 1.6, 7.178], [1.616, 20.799, 7.178], [1.616, 17.599, 7.178], [1.616, 14.399, 7.178], [1.616, 11.199, 7.178], [1.616, 8.0, 7.178], [1.616, 4.8, 7.178], [0.0, 3.2, 7.0], [0.0, 0.0, 7.0], [0.0, 19.199, 7.0], [0.0, 15.999, 7.0], [0.0, 12.799, 7.0], [0.0, 9.6, 7.0], [0.0, 6.4, 7.0]]}, "structure_after_dft": {"cell_A": [[3.233, 0.0, 0.0], [0.0, 22.399, 0.0], [0.0, 0.0, 27.208]], "symbols": ["W", "S", "Se", "W", "S", "Se", "W", "S", "Se", "W", "S", "Se", "W", "S", "Se", "W", "S", "Se", "W", "S", "Se", "W", "S", "Se", "Hf", "Hf", "Hf", "Hf", "Hf", "Hf", "Hf", "N", "N", "N", "N", "N", "N", "N", "Hf", "Hf", "Hf", "Hf", "Hf", "Hf", "Hf", "N", "N", "N", "N", "N", "N", "N", "Hf", "Hf", "Hf", "Hf", "Hf", "Hf", "Hf", "N", "N", "N", "N", "N", "N", "N", "Hf", "Hf", "Hf", "Hf", "Hf", "Hf", "Hf", "N", "N", "N", "N", "N", "N", "N"], "positions_A": [[2.421, 8.703, 18.344], [2.488, 10.399, 16.645], [2.459, 10.638, 19.944], [4.082, 11.386, 18.156], [3.961, 13.224, 16.565], [3.994, 13.391, 19.734], [2.369, 14.342, 18.023], [2.464, 16.11, 16.414], [2.437, 16.195, 19.74], [4.07, 16.972, 17.968], [3.939, 19.009, 16.526], [3.974, 18.979, 19.588], [2.354, 20.139, 17.984], [2.471, 21.999, 16.471], [2.437, 21.799, 19.851], [4.069, 22.756, 18.123], [3.99, 24.763, 16.728], [4.014, 24.545, 19.925], [2.396, 25.621, 18.307], [2.459, 27.501, 16.836], [2.441, 27.372, 20.123], [4.063, 28.322, 18.422], [4.02, 30.122, 16.846], [4.035, 30.216, 20.092], [0.026, 19.191, 13.869], [-0.02, 16.006, 13.843], [0.036, 12.819, 13.856], [-0.036, 9.619, 13.856], [-0.003, 6.4, 13.838], [0.029, 3.18, 13.844], [-0.026, -0.014, 13.861], [1.612, 20.775, 13.789], [1.616, 17.604, 13.783], [1.625, 14.408, 13.788], [1.604, 11.223, 13.806], [1.62, 8.005, 13.823], [1.61, 4.787, 13.824], [1.624, 1.59, 13.802], [1.616, 20.799, 11.559], [1.616, 17.599, 11.559], [1.616, 14.399, 11.559], [1.616, 11.199, 11.559], [1.616, 8.0, 11.559], [1.616, 4.8, 11.559], [1.616, 1.6, 11.559], [0.0, 0.0, 11.716], [0.0, 19.199, 11.716], [0.0, 15.999, 11.716], [0.0, 12.799, 11.716], [0.0, 9.6, 11.716], [0.0, 6.4, 11.716], [0.0, 3.2, 11.716], [0.0, 0.0, 9.421], [0.0, 19.199, 9.421], [0.0, 15.999, 9.421], [0.0, 12.799, 9.421], [0.0, 9.6, 9.421], [0.0, 6.4, 9.421], [0.0, 3.2, 9.421], [1.616, 1.6, 9.295], [1.616, 20.799, 9.295], [1.616, 17.599, 9.295], [1.616, 14.399, 9.295], [1.616, 11.199, 9.295], [1.616, 8.0, 9.295], [1.616, 4.8, 9.295], [1.616, 1.6, 7.223], [1.616, 20.799, 7.223], [1.616, 17.599, 7.223], [1.616, 14.399, 7.223], [1.616, 11.199, 7.223], [1.616, 8.0, 7.223], [1.616, 4.8, 7.223], [0.0, 3.2, 7.071], [0.0, 0.0, 7.071], [0.0, 19.199, 7.071], [0.0, 15.999, 7.071], [0.0, 12.799, 7.071], [0.0, 9.6, 7.071], [0.0, 6.4, 7.071]]}}, {"contact_thickness": "5 planes", "contact_strains": [0.0127, 0.0023], "area_A2": 72.42, "weight": 0.5, "values": {"electron_barrier_eV": 0.375, "hole_barrier_eV": 1.555, "work_function_of_slab_underside_eV": 2.27, "vacuum_level_change_on_adding_sheet_eV": 1.499, "rigid_work_of_separation_J_per_m2": 1.318, "spacing_between_outer_planes_A": 2.828}, "largest_force_eV_per_A": 0.022, "structure_from_learned_potential": {"cell_A": [[3.233, 0.0, 0.0], [0.0, 22.399, 0.0], [0.0, 0.0, 29.486]], "symbols": ["W", "S", "Se", "W", "S", "Se", "W", "S", "Se", "W", "S", "Se", "W", "S", "Se", "W", "S", "Se", "W", "S", "Se", "W", "S", "Se", "Hf", "Hf", "Hf", "Hf", "Hf", "Hf", "Hf", "N", "N", "N", "N", "N", "N", "N", "Hf", "Hf", "Hf", "Hf", "Hf", "Hf", "Hf", "N", "N", "N", "N", "N", "N", "N", "Hf", "Hf", "Hf", "Hf", "Hf", "Hf", "Hf", "N", "N", "N", "N", "N", "N", "N", "Hf", "Hf", "Hf", "Hf", "Hf", "Hf", "Hf", "N", "N", "N", "N", "N", "N", "N", "Hf", "Hf", "Hf", "Hf", "Hf", "Hf", "Hf", "N", "N", "N", "N", "N", "N", "N"], "positions_A": [[2.381, 8.689, 20.731], [2.424, 10.416, 19.067], [2.398, 10.656, 22.305], [4.014, 11.458, 20.529], [3.949, 13.215, 18.87], [3.986, 13.435, 22.097], [2.364, 14.267, 20.343], [2.446, 16.117, 18.778], [2.409, 16.203, 21.976], [4.032, 17.127, 20.275], [3.944, 19.054, 18.786], [3.982, 18.985, 21.99], [2.356, 19.984, 20.33], [2.431, 21.957, 18.902], [2.396, 21.758, 22.127], [4.018, 22.801, 20.49], [3.968, 24.77, 19.088], [3.992, 24.536, 22.328], [2.37, 25.575, 20.686], [2.407, 27.482, 19.247], [2.389, 27.358, 22.486], [4.008, 28.336, 20.806], [3.981, 30.13, 19.23], [4.0, 30.225, 22.48], [0.058, 19.191, 16.098], [-0.057, 16.004, 16.096], [0.058, 12.815, 16.102], [-0.037, 9.613, 16.086], [0.004, 6.398, 16.077], [0.037, 3.186, 16.088], [-0.055, -0.018, 16.096], [1.615, 20.788, 16.074], [1.618, 17.599, 16.064], [1.625, 14.41, 16.07], [1.616, 11.215, 16.085], [1.623, 8.008, 16.112], [1.617, 4.789, 16.117], [1.625, 1.584, 16.086], [1.616, 20.799, 13.84], [1.616, 17.599, 13.84], [1.616, 14.399, 13.84], [1.616, 11.199, 13.84], [1.616, 8.0, 13.84], [1.616, 4.8, 13.84], [1.616, 1.6, 13.84], [0.0, 0.0, 13.917], [0.0, 19.199, 13.917], [0.0, 15.999, 13.917], [0.0, 12.799, 13.917], [0.0, 9.6, 13.917], [0.0, 6.4, 13.917], [0.0, 3.2, 13.917], [0.0, 0.0, 11.605], [0.0, 19.199, 11.605], [0.0, 15.999, 11.605], [0.0, 12.799, 11.605], [0.0, 9.6, 11.605], [0.0, 6.4, 11.605], [0.0, 3.2, 11.605], [1.616, 1.6, 11.59], [1.616, 20.799, 11.59], [1.616, 17.599, 11.59], [1.616, 14.399, 11.59], [1.616, 11.199, 11.59], [1.616, 8.0, 11.59], [1.616, 4.8, 11.59], [1.616, 1.6, 9.353], [1.616, 20.799, 9.353], [1.616, 17.599, 9.353], [1.616, 14.399, 9.353], [1.616, 11.199, 9.353], [1.616, 8.0, 9.353], [1.616, 4.8, 9.353], [0.0, 3.2, 9.329], [0.0, 0.0, 9.329], [0.0, 19.199, 9.329], [0.0, 15.999, 9.329], [0.0, 12.799, 9.329], [0.0, 9.6, 9.329], [0.0, 6.4, 9.329], [0.0, 3.2, 7.194], [0.0, 0.0, 7.194], [0.0, 19.199, 7.194], [0.0, 15.999, 7.194], [0.0, 12.799, 7.194], [0.0, 9.6, 7.194], [0.0, 6.4, 7.194], [1.616, 4.8, 7.0], [1.616, 1.6, 7.0], [1.616, 20.799, 7.0], [1.616, 17.599, 7.0], [1.616, 14.399, 7.0], [1.616, 11.199, 7.0], [1.616, 8.0, 7.0]]}, "structure_after_dft": {"cell_A": [[3.233, 0.0, 0.0], [0.0, 22.399, 0.0], [0.0, 0.0, 29.486]], "symbols": ["W", "S", "Se", "W", "S", "Se", "W", "S", "Se", "W", "S", "Se", "W", "S", "Se", "W", "S", "Se", "W", "S", "Se", "W", "S", "Se", "Hf", "Hf", "Hf", "Hf", "Hf", "Hf", "Hf", "N", "N", "N", "N", "N", "N", "N", "Hf", "Hf", "Hf", "Hf", "Hf", "Hf", "Hf", "N", "N", "N", "N", "N", "N", "N", "Hf", "Hf", "Hf", "Hf", "Hf", "Hf", "Hf", "N", "N", "N", "N", "N", "N", "N", "Hf", "Hf", "Hf", "Hf", "Hf", "Hf", "Hf", "N", "N", "N", "N", "N", "N", "N", "Hf", "Hf", "Hf", "Hf", "Hf", "Hf", "Hf", "N", "N", "N", "N", "N", "N", "N"], "positions_A": [[2.457, 8.692, 20.651], [2.516, 10.386, 18.948], [2.489, 10.646, 22.226], [4.11, 11.398, 20.437], [3.992, 13.212, 18.825], [4.027, 13.401, 22.004], [2.405, 14.32, 20.282], [2.513, 16.106, 18.687], [2.482, 16.193, 21.977], [4.116, 17.001, 20.223], [3.959, 19.016, 18.776], [4.0, 18.974, 21.865], [2.377, 20.102, 20.251], [2.51, 21.994, 18.768], [2.473, 21.78, 22.109], [4.106, 22.765, 20.408], [4.026, 24.768, 19.028], [4.049, 24.528, 22.234], [2.429, 25.604, 20.617], [2.482, 27.491, 19.16], [2.468, 27.36, 22.434], [4.091, 28.317, 20.738], [4.059, 30.111, 19.16], [4.071, 30.216, 22.401], [0.055, 19.189, 16.1], [-0.049, 16.007, 16.078], [0.055, 12.821, 16.091], [-0.042, 9.621, 16.087], [-0.004, 6.398, 16.067], [0.038, 3.18, 16.077], [-0.056, -0.014, 16.096], [1.611, 20.775, 16.084], [1.618, 17.6, 16.075], [1.622, 14.408, 16.08], [1.611, 11.221, 16.1], [1.615, 8.007, 16.115], [1.613, 4.789, 16.122], [1.619, 1.582, 16.102], [1.616, 20.799, 13.859], [1.616, 17.599, 13.859], [1.616, 14.399, 13.859], [1.616, 11.199, 13.859], [1.616, 8.0, 13.859], [1.616, 4.8, 13.859], [1.616, 1.6, 13.859], [0.0, 0.0, 13.887], [0.0, 19.199, 13.887], [0.0, 15.999, 13.887], [0.0, 12.799, 13.887], [0.0, 9.6, 13.887], [0.0, 6.4, 13.887], [0.0, 3.2, 13.887], [0.0, 0.0, 11.606], [0.0, 19.199, 11.606], [0.0, 15.999, 11.606], [0.0, 12.799, 11.606], [0.0, 9.6, 11.606], [0.0, 6.4, 11.606], [0.0, 3.2, 11.606], [1.616, 1.6, 11.612], [1.616, 20.799, 11.612], [1.616, 17.599, 11.612], [1.616, 14.399, 11.612], [1.616, 11.199, 11.612], [1.616, 8.0, 11.612], [1.616, 4.8, 11.612], [1.616, 1.6, 9.366], [1.616, 20.799, 9.366], [1.616, 17.599, 9.366], [1.616, 14.399, 9.366], [1.616, 11.199, 9.366], [1.616, 8.0, 9.366], [1.616, 4.8, 9.366], [0.0, 3.2, 9.362], [0.0, 0.0, 9.362], [0.0, 19.199, 9.362], [0.0, 15.999, 9.362], [0.0, 12.799, 9.362], [0.0, 9.6, 9.362], [0.0, 6.4, 9.362], [0.0, 3.2, 7.223], [0.0, 0.0, 7.223], [0.0, 19.199, 7.223], [0.0, 15.999, 7.223], [0.0, 12.799, 7.223], [0.0, 9.6, 7.223], [0.0, 6.4, 7.223], [1.616, 4.8, 7.038], [1.616, 1.6, 7.038], [1.616, 20.799, 7.038], [1.616, 17.599, 7.038], [1.616, 14.399, 7.038], [1.616, 11.199, 7.038], [1.616, 8.0, 7.038]]}}], "notes_on_the_results": {"notes": ["the sheet is polar, so its ionisation energy and affinity are those of the side that faces the contact; on the free sheet's far side the vacuum level differs from that side's by −0.71 eV, in r²SCAN", "the sheet is chemically bound, by over 1 J/m², so mixed states may lie in its gap, and the barriers only say where the free sheet's edges would lie"]}, "run_times": ["starting structure from the learned potential PET-MAD, 2 runs (80 to 94 atoms): 40 to 53 s each on 16 vCPUs (Intel Xeon).", "r²SCAN+rVV10 relaxation in our DFT code, 4 runs (80 to 94 atoms): 910 to 6,070 s each on 16 vCPUs (AMD EPYC, Intel Xeon).", "r²SCAN+rVV10 single point in our DFT code, 2 runs (80 to 94 atoms): 169 to 540 s each on 60 vCPUs (AMD EPYC).", "r²SCAN+rVV10 single points on the whole and its two parts in our DFT code, 2 runs (80 to 94 atoms): 616 to 744 s each on 16 vCPUs (AMD EPYC)."]}